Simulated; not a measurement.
{"formula": "FeF2", "space_group": "P4_2/mnm", "property": "the elastic constants, and the bulk, shear and Young's moduli, in a hybrid", "method": {"name": "small strains in a hybrid, starting from the crystal as relaxed in r²SCANh", "program": "dft", "run_in": "r²SCANh", "as_run": ["The DFT code strained the relaxed crystal in r²SCANh. Its stresses aren't corrected for its coarse k-mesh, since r²SCAN may not hold this insulator's state."], "in_general": "The crystal is strained slightly along each independent direction, in the hybrid that relaxed it and its own magnetic order. Each cell's atoms are relaxed on a coarse k-mesh, and r²SCAN's change of stress on a fine one corrects for that, except in a magnetic or correlated insulator, or where a strain nearly closes r²SCAN's gap. The moduli are Hill's means at 0 K. The DFT code relaxes the crystal and each strained cell's atoms, and gives the stresses. Our own scripts combine them and fit the constants."}, "notes": ["The DFT code strained the relaxed crystal in r²SCANh. Its stresses aren't corrected for its coarse k-mesh, since r²SCAN may not hold this insulator's state."], "caution": "Some of these results are doubtful; see the notes after them.", "structure": {"cell": {"a": 4.663, "c": 3.313}, "sites": [["Fe", "2a", 0, 0, 0], ["F", "4f", 0.3004, 0.3004, 0]], "relaxed_in": "r²SCANh", "starting_structure": "a measured one from the Crystallography Open Database"}, "values": {"bulk_modulus_in_GPa": 113, "shear_modulus_in_GPa": 36, "Young's_modulus_in_GPa": 97}, "notes_on_the_results": {"notes": ["Elastic constants in GPa (atoms relaxed under strains of about 1%, x along a and y in the plane of a and b): C₁₁ = 129, C₁₂ = 101, C₁₃ = 96.2, C₃₃ = 185, C₄₄ = 36.7, C₆₆ = 83.9.", "A polycrystal, by Hill's mean: bulk modulus 113 GPa, shear modulus 35.7 GPa, Young's modulus 96.9 GPa, Poisson's ratio 0.36. The crystal is so anisotropic that the mean is only a rough guide, since Reuss's and Voigt's bounds put the shear modulus between 30.0 and 41.4 GPa."]}, "run_times": {"this_calculation": ["r²SCANh relaxation in a fixed cell for the elastic constants, 5 runs (6 atoms, 64 k-points, spin-polarised): from 29 s (1 step) to 2.5 min (5 steps) on 16 vCPUs (Intel Xeon), summing to 7.4 min."]}}